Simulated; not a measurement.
{"formula": "Bi2Sn2O7", "space_group": "Fd-3m", "property": "effective masses", "method": {"name": "r²SCAN without spin–orbit coupling or phonons, as the bare bands' conductivity masses, averaged over each edge's carriers at 300 K", "program": "The DFT code and BoltzTraP2 26.3.1"}, "notes": ["The distance to the next band is the least at one k-point, among the states within 0.1 eV of the edge.", "Spin–orbit coupling on its heavy atoms can change the masses markedly.", "The remaining notes are on the crystal's structure and ground state.", "A real form can lie above another if it is made at high pressure or temperature. DFT can also misrank two forms, as r²SCAN puts rutile above anatase, and hcp Co above bcc.", "With spin–orbit coupling a gap in r²SCAN is usually too narrow, so it needn't be nearer the real one than the gap without."], "caution": "Some of these results are doubtful; see the notes after them.", "values": {"electron_mass_mₑ": 0.41, "electron_density_of_states_mass_mₑ": 0.4, "effective_density_of_conduction_states_at_300_K_per_cm3": 6.4e+18, "conduction_bottom_at": "Γ", "distance_to_the_next_conduction_band_eV": 0.76, "hole_mass_mₑ": 5.2, "hole_density_of_states_mass_mₑ": 18, "effective_density_of_valence_states_at_300_K_per_cm3": 1.8e+21, "valence_top_at": "X", "distance_to_the_next_valence_band_eV": 0.0}, "structure": {"origin_choice": 2, "cell": {"a": 10.625}, "sites": [["Bi", "16c", 0, 0, 0], ["Sn", "16d", 0.5, 0.5, 0.5], ["O", "8a", 0.125, 0.125, 0.125], ["O", "48f", 0.4191, 0.125, 0.125]], "relaxed_in": "r²SCAN", "starting_structure": "a calculated one from the Materials Project"}, "ground_state": {"method": "r²SCAN", "program": "dft", "energy_above_hull_meV_per_atom": 22, "magnetic_order": "none"}, "notes_on_the_results": {"notes": ["Two bands meet at the valence top.", "The remaining notes are on the crystal's structure and ground state.", "The crystal lies 22 meV per atom above another structure of this formula, one from OQMD in space group Cc.", "Without spin–orbit coupling, a wide gap in r²SCAN of an oxide of Bi is typically within about 10% of the measured edge of absorption."], "on_the_method": {"known_error": "We have no test on bands as narrow as its holes', whose masses depend strongly on the functional, and whose real carriers often hop as small polarons."}}, "run_times": {"this_property": ["r²SCAN single point with band energies, 2 runs (22 atoms, 3×3×3 k-mesh): 4 s (bands at 2 k-points) and 12 s (bands at 16 k-points) on 4 vCPUs (AMD EPYC).", "r²SCAN single point with band energies, 4 runs (22 atoms, 3×3×3 k-mesh): from 5 s (bands at 40 k-points) to 58 s (bands at 320 k-points) on 16 vCPUs, summing to 1.8 min.", "BoltzTraP2, band interpolation and Boltzmann transport (22 atoms, 8 bands, 114 irreducible k-points): 8 s on 4 vCPUs (AMD EPYC).", "Together these used 30 vCPU-minutes."]}}